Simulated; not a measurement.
{"formula": "RbCuI2Cl6", "space_group": "P-1", "property": "relaxed structure and formation energy", "method": {"name": "r²SCAN+rVV10", "program": "dft"}, "notes": ["DFT took every step of the relaxation. No distortion of lower symmetry was looked for, except any that an order of spins or orbitals brings, so the crystal may be unstable against one.", "The values with spin–orbit coupling rest on a further run, with no atom moved. All the others leave it out.", "The hull is built from a list of measured and predicted phases of these elements, in the same method. Most of those were relaxed by a learned potential and then loosely by DFT, which in a few left the potential's cell as it was.", "In our tests the cohesive energies of 22 transition metals missed by 0.4 eV per atom on average, and a compound carries its elements' errors in proportion.", "A label such as Cl1 counts that element's sites, in the structure's order.", "The formation energy is relative to bcc Rb, fcc Cu, solid I₂ and Cl₂ molecules.", "Our list of phases has no other structure of this formula, so none was compared.", "r²SCAN+rVV10 puts Cu's and Ag's filled d levels too high, so such a compound's gap is typically 1 to 2 eV too narrow, and can close."], "caution": "Some of these results are doubtful; see the notes after them.", "structure": {"cell": {"a": 7.499, "b": 7.054, "c": 7.447, "alpha": 119.1, "beta": 112.32, "gamma": 90.48}, "sites": [["Rb", "1a", 0, 0, 0], ["Cu", "1e", 0.5, 0.5, 0], ["I", "2i", 0.1362, 0.6996, 0.3416], ["Cl", "2i", 0.1326, 0.3125, 0.5505], ["Cl", "2i", 0.3815, 0.7787, 0.196], ["Cl", "2i", 0.3999, 0.2874, 0.0937]], "relaxed_in": "r²SCAN+rVV10", "before_relaxation": {"source": "a calculated one from the Alexandria database", "space_group": "P-1", "cell": {"a": 7.331, "b": 7.716, "c": 7.802, "alpha": 112.64, "beta": 104.47, "gamma": 94.98}, "sites": [["Rb", "1a", 0, 0, 0], ["Cu", "1e", 0.5, 0.5, 0], ["I", "2i", 0.1494, 0.7138, 0.3442], ["Cl", "2i", 0.0916, 0.2635, 0.4832], ["Cl", "2i", 0.3829, 0.7606, 0.1493], ["Cl", "2i", 0.3844, 0.3417, 0.1406]]}}, "values": {"formation_energy_eV_per_atom": -0.781, "energy_above_hull_meV_per_atom": 102, "cohesive_energy_eV_per_atom": 2.36, "band_gap_eV": 0.2, "gap_is_direct": false, "least_direct_gap_eV": 0.27, "density_g_per_cm3": 3.31, "volume_Å3_per_atom": 30.92, "magnetic_order": "none", "formation_energy_with_spin_orbit_eV_per_atom": -0.788, "band_gap_with_spin_orbit_eV": 0.15, "least_direct_gap_with_spin_orbit_eV": 0.32, "dimensions_of_bonding": 3, "is_polar": false, "nearest_neighbours_Å": {"Cu–Cl": 2.17, "I–Cl": 2.45, "Rb–Cl": 3.24}, "neighbours": {"Rb": "6 Cl (2 at 3.24, 2 at 3.28 and 2 at 3.45 Å) and 2 I at 3.91 Å [2 more I at 4.20 Å]", "Cu": "6 Cl (2 at 2.17, 2 at 2.24 and 2 at 3.03 Å) [CuCl₄ square]", "I": "2 Cl at 2.45 and 2.64 Å (166° apart) and 1 Rb at 3.91 Å", "Cl1": "1 I at 2.45 Å, 1 Cu at 3.03 Å and 1 Rb at 3.28 Å", "Cl2": "1 Cu at 2.24 Å, 1 I at 2.64 Å (Cu–Cl–I 119°) and 1 Rb at 3.45 Å", "Cl3": "1 Cu at 2.17 Å and 1 Rb at 3.24 Å"}, "lowest_mixture_of_other_formulas": [{"formula": "RbICl4", "space_group": "C2/c", "share_of_atoms": 0.525, "formation_energy_eV_per_atom": -1.069, "structure_is_from": "Alexandria"}, {"formula": "CuCl2", "space_group": "C2/m", "share_of_atoms": 0.263, "formation_energy_eV_per_atom": -0.804, "structure_is_from": "the Materials Project"}, {"formula": "I3Cl", "space_group": "Pmmn", "share_of_atoms": 0.15, "formation_energy_eV_per_atom": -0.137, "structure_is_by_analogy": true}, {"formula": "RbCuCl3", "space_group": "I4/mcm", "share_of_atoms": 0.062, "formation_energy_eV_per_atom": -1.451, "structure_is_from": "the Materials Project"}], "energy_above_that_mixture_meV_per_atom": 102, "lower_form_from_a_second_start": {"space_group": "P-1", "cell": {"a": 7.353, "b": 7.159, "c": 7.622, "alpha": 126.9, "beta": 104.66, "gamma": 86.52}, "sites": [["Rb", "1a", 0, 0, 0], ["Cu", "1e", 0.5, 0.5, 0], ["I", "2i", 0.0842, 0.7045, 0.341], ["Cl", "2i", 0.1916, 0.3545, 0.5636], ["Cl", "2i", 0.3478, 0.801, 0.2178], ["Cl", "2i", 0.3784, 0.2727, 0.0503]]}}, "notes_on_the_results": {"notes": ["With a gap as narrow as this crystal's, r²SCAN+rVV10 can put the wrong valley lowest, as it does in Ge.", "The crystal's relaxation moved far from the starting structure.", "Started from a learned potential's guess instead, DFT relaxes the crystal into another form, with space group P-1 and 30.82 Å³ per atom, which is 4 meV per atom lower.", "Neighbours in that form: Rb has 6 Cl (2 at 3.30, 2 at 3.34 and 2 at 3.40 Å) and 4 I (2 at 4.05 and 2 at 4.15 Å) [2 more Cl at 4.19 Å]. Cu has 6 Cl (2 at 2.17, 2 at 2.24 and 2 at 3.10 Å) [CuCl₄ square, angles 87 to 93°]. I has 2 Cl at 2.46 and 2.64 Å (171° apart) and 2 Rb at 4.05 and 4.15 Å. Cl1 has 1 I at 2.46 Å, 1 Cu at 3.10 Å and 1 Rb at 3.34 Å. Cl2 has 1 Cu at 2.24 Å, 1 I at 2.64 Å (Cu–Cl–I 116°) and 1 Rb at 3.40 Å. Cl3 has 1 Cu at 2.17 Å and 1 Rb at 3.30 Å.", "The other values and the later notes are of the crystal, and not of that form.", "No lower state came from starting with parallel or opposed spins.", "The band gap is indirect, from a point near k = (0.43, 0.21, −0.1) to the zone-boundary point k = (0.5, 0.5, −0.5). The least direct gap lies at a point near k = (0.43, 0.41, −0.3). Here k is in the reciprocal axes of the conventional cell.", "Spin–orbit coupling changes the gap by at most a third, and on average narrows the direct gaps by under a third of the least one, so the bands are taken not to be inverted by it."], "on_the_method": {"known_error": "On compounds with a large volume per atom in our tests, it missed measured formation enthalpies by 0.06 eV per atom and volumes by 1.7% on average. Its competing phases and elements may have used any of our builds. Put on one zero, their energies agreed within 0.13 meV per atom in nine of ten, but about one magnetic run in fifty ended in another state."}}, "run_times": {"relaxation_and_ground_state": ["The learned potential PET-MAD, first guess at the structure, which DFT may not use (10 atoms): 15 s on 4 vCPUs (Intel Xeon).", "r²SCAN+rVV10 single point, 25 runs: from 6 s (10 atoms, 144 k-points) to 31 s (10 atoms, 36 k-points, spin-polarised) on 16 vCPUs, summing to 5.9 min.", "r²SCAN+rVV10 single point, 9 runs (10 atoms, 48 k-points): from 10 s to 14 s (both of those: light settings) on 4 vCPUs (Intel Xeon), summing to 1.9 min.", "r²SCAN+rVV10 relaxation, 5 runs (10 atoms): from 4 s (36 k-points, 2 steps) to 25 s (36 k-points, spin-polarised, 10 steps) on 16 vCPUs, summing to 69 s.", "r²SCAN+rVV10 single point with band energies, 2 runs (10 atoms, 90 k-points): 7 s (bands at 53 k-points) and 15 s (bands at 247 k-points) on 16 vCPUs.", "r²SCAN+rVV10+SOC single point with band energies, 2 runs (10 atoms, 48 k-points): 23 s (with a search for the band edges over many further k-points) and 53 s (bands at 15 k-points) on 16 vCPUs (Intel Xeon).", "Together these used 2.5 vCPU-hours."]}}